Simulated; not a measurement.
{"formula": "Rh2WIn", "space_group": "P4/mmm", "property": "plasma frequency and Fermi velocity", "method": {"name": "r²SCAN", "program": "The DFT code and BoltzTraP2 26.3.1", "known_error": "In our tests on 28 metals, its plasma frequencies missed the measured ones by 13% in the median and were mostly too high, most of all in the magnets Fe and FeSn, at 1.7 and 2.6 times the measured."}, "notes": ["BoltzTraP2 interpolated the bands from 288 irreducible k-points. The sums over the Fermi surface are at 300 K, without spin–orbit coupling. The plasma frequency is Drude's, unscreened. All electrons are taken to have one mean free path λ, which isn't calculated. Correlations that make electrons heavier are left out."], "structure": {"cell": {"a": 2.864, "c": 7.57}, "sites": [["Rh", "2g", 0, 0, 0.2368], ["W", "1c", 0.5, 0.5, 0], ["In", "1d", 0.5, 0.5, 0.5]], "relaxed_in": "r²SCAN", "starting_structure": "a calculated one from the Alexandria database"}, "values": {"plasma_frequency_eV": 5.81, "rms_fermi_velocity_1e5_m_per_s": 6.5, "resistivity_times_mean_free_path_1e-16_ohm_m2": 10.0, "lowest_plasma_frequency_eV": 5.74, "highest_plasma_frequency_eV": 5.94, "resistivity_times_mean_free_path_along_best_axis_1e-16_ohm_m2": 9.68, "resistivity_times_mean_free_path_along_worst_axis_1e-16_ohm_m2": 10.9}, "ground_state": {"method": "r²SCAN", "program": "dft", "energy_above_hull_meV_per_atom": 64, "magnetic_order": "none"}, "notes_on_the_results": {"notes": ["The plasma frequency is 5.74 eV in the ab plane and 5.94 along c, with a root mean square of 5.81. On their own k-mesh, these sums have 0.48 states per eV and atom at the Fermi level.", "The resistivity times λ is 9.68 × 10⁻¹⁶ Ω m² in the ab plane and 10.9 along c, with a harmonic mean of 10.0."]}, "run_times": {"this_property": ["r²SCAN single point with band energies, 3 runs (4 atoms, 726 k-points): from 9 s (bands at 126 k-points) to 15 s (bands at 320 k-points) on 4 vCPUs (AMD EPYC), summing to 34 s.", "BoltzTraP2, band interpolation and Boltzmann transport, 2 runs (4 atoms, 7 bands): 18 s (288 irreducible k-points) and 23 s (126 irreducible k-points) on 4 vCPUs (Intel Xeon).", "Together these used 5.0 vCPU-minutes."]}}